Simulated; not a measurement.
{"material": "amorphous SiO₂/largely crystalline HfO₂ with an oxide layer of 75% Tc and 25% Nb", "family": "dipole layers between amorphous silica and largely crystalline hafnia", "design": {"dopant": "Nb", "codopant": "Tc", "share": 75}, "added_cations_1e14_per_cm2": {"Nb": 1.81, "Tc": 5.44}, "method": "Learned potentials made this structure. NEP89 quenched the two films, and PET-MAD relaxed them, and then, with every mass set to 25 u, melted the middle of the stack at 5000 K, held it at 3200 K for 4.5 ps, cooled it to 1400 K in 9 ps and then to 100 K, and relaxed it. r²SCAN at 500 eV (PAW, Γ point, dipole correction) then relaxed it for up to 12 steps, towards 0.12 eV/Å. Atoms tagged 0 stayed where the potentials put them, and those tagged 2 moved as one body. The undoped stacks' and crystalline oxides' values were calculated beforehand in the DFT code, with the same PAW files. A threshold shift is the vacuum step of a blank, which is the same stack with a layer of HfO₂, less this stack's. In trials with Tc alone, no chain of bonds joined the silica to the hafnia in 8 of 11 cells. The shift of such a cell is that of two separate faces with the oxide between them, and not of a bonded gate stack.", "check_against_measurements": "This method missed its check: for six elements, differences between mean shifts were 0.32 V off, where 0.25 was allowed and predicting no change gives 0.44. That supports a large change's direction, and not its size. The other quantities are unchecked. No measured shift was compared for Nb. No measured shift was compared for Tc.", "limits": "There is no silicon channel, gate metal or fixed charge, and the layer was put at the interface by hand. The potentials have no explicit long-range electrostatics. PET-MAD's energies favour large dipoles more than r²SCAN's do, so it probably exaggerates differences between layers. The slab's free faces can set its gap. The melt's height is fixed by an assumed volume for each oxide, which the added thickness mostly repeats.", "note": "This is one small glass. Its step scatters from glass to glass by 0.6 to 1.2 V, depending on the layer, so only the mean of many is a prediction. A state's shares are as the DFT code divides it among the atoms, and another division would give other shares.", "zero_of_the_shifts": "The blank only adds HfO₂ to HfO₂, which should shift nothing, yet its vacuum step lies 0.26 ± 0.05 V from that of the stack with no layer, for an unknown cause. So the zero of these shifts is unsure by about that much, and those from the blank were mostly more negative than the measured ones.", "r2SCAN": {"vacuum_step_hafnia_less_silica_eV": -0.918, "slab_gap_eV": 2.01, "highest_filled_state_shares": {"Si": 0.0, "O": 0.94, "Hf": 0.06, "Tc": 0.0, "Nb": 0.0}, "lowest_empty_state_shares": {"Si": 0.01, "O": 0.49, "Hf": 0.01, "Tc": 0.49, "Nb": 0.0}, "threshold_shift_V": -0.622, "largest_force_left_eV_per_angstrom": 1.878, "dopants": {"Nb": {"effective_coordination_number": 3.53, "oxygen_bond_angstrom": 1.869, "share_of_its_oxygens_on_Si": 0.12, "share_of_its_oxygens_on_Hf": 0.62}, "Tc": {"effective_coordination_number": 3.85, "oxygen_bond_angstrom": 1.707, "share_of_its_oxygens_on_Si": 0.08, "share_of_its_oxygens_on_Hf": 0.25}}, "Si_O_Si_bridges": 45, "oxygens_on_one_Si": 6, "O_O_bonds": 0}, "structure_from_the_learned_potentials": {"cell_angstrom": [10.5, 10.5, 32.0], "elements": "Si O Si O O O O Si Si Si O Si Si O O O O O Si O O O Si Si O O Si O O Si Si O Si O O O O O Si O O Si O O O O O Si Si O O O O Si Si O O O O O O Si Si O O O O Si O Si O O O Hf Hf O Hf Hf O Hf Hf O O O O O O O O O Hf Hf Hf O O O O O O O Hf Hf Hf Hf O O O O Hf O O O Hf O O Hf O O O O O Hf O O O O O Hf O O O O Hf O Hf Hf Hf Hf O O O O O Hf O Tc O O O O Tc Tc O Tc O O O O O O Nb O Tc O O Tc O O O O O O O O O Nb O O", "tags": "1111100100001101100111010101011000010011100001010010110000011100101110112221112112112111112221111212111212121111121222121121221211121111121112211111111111111111111111111111111111", "positions_angstrom": [[7.441, 6.768, 9.873], [9.263, 9.59, 12.286], [1.768, 4.149, 10.553], [3.472, 0.715, 11.924], [7.293, 0.541, 9.823], [4.228, 0.771, 6.007], [3.615, 0.023, 8.361], [10.156, 6.138, 10.134], [8.544, 1.323, 6.122], [1.654, 8.799, 6.627], [7.317, 7.693, 6.104], [6.32, 3.353, 6.159], [4.925, 6.543, 19.055], [6.988, 3.056, 10.226], [10.498, 6.438, 8.548], [0.616, 0.459, 20.198], [8.589, 5.704, 10.305], [3.289, 8.769, 6.458], [4.272, 9.977, 6.976], [4.104, 7.75, 12.215], [0.717, 0.763, 12.22], [8.389, 7.207, 12.849], [1.027, 1.058, 5.838], [5.706, 3.017, 9.193], [3.034, 5.487, 8.024], [4.752, 1.826, 9.837], [7.544, 6.204, 6.746], [10.408, 7.454, 11.072], [8.376, 9.32, 7.987], [4.824, 0.638, 11.012], [7.31, 1.674, 11.017], [3.107, 3.1, 7.133], [0.102, 6.146, 6.968], [7.594, 2.522, 5.574], [7.888, 10.376, 5.707], [8.736, 1.654, 11.776], [9.104, 5.886, 6.439], [1.35, 9.315, 8.168], [2.045, 1.32, 11.488], [9.801, 0.128, 9.93], [0.425, 4.952, 10.902], [2.081, 4.222, 7.668], [1.308, 1.248, 7.444], [0.946, 4.78, 6.661], [2.177, 1.953, 5.06], [2.056, 2.926, 11.53], [8.712, 1.345, 7.767], [4.857, 7.943, 10.787], [7.343, 9.203, 6.707], [6.665, 4.953, 6.166], [6.077, 1.145, 11.924], [1.139, 9.95, 5.58], [5.034, 9.55, 10.588], [3.902, 5.632, 9.365], [8.544, 0.18, 8.891], [5.803, 9.532, 7.099], [6.145, 2.661, 7.637], [0.892, 7.412, 6.318], [7.179, 6.339, 8.325], [7.608, 5.725, 15.709], [1.492, 3.631, 9.045], [9.789, 0.426, 11.548], [2.012, 0.276, 8.555], [4.918, 3.121, 5.322], [3.026, 5.153, 10.641], [10.025, 1.533, 5.478], [1.811, 0.872, 9.977], [9.047, 8.128, 11.672], [5.104, 4.533, 9.24], [3.613, 2.255, 5.833], [6.114, 6.877, 10.8], [8.096, 8.206, 10.338], [1.928, 9.636, 25.091], [8.934, 7.965, 26.222], [0.195, 5.528, 24.613], [0.104, 6.132, 22.687], [8.927, 2.61, 24.036], [7.975, 5.427, 17.704], [8.944, 4.539, 25.119], [3.96, 0.651, 21.77], [5.283, 7.784, 22.335], [7.185, 6.72, 26.349], [2.123, 2.202, 18.029], [7.183, 1.086, 23.827], [5.433, 1.573, 25.796], [9.852, 5.395, 18.59], [4.189, 7.805, 18.127], [7.28, 3.831, 18.961], [1.964, 1.2, 22.144], [5.645, 1.954, 22.005], [3.676, 0.237, 25.628], [7.177, 0.237, 25.64], [5.432, 7.973, 26.215], [0.141, 3.559, 23.778], [5.889, 8.135, 14.487], [1.891, 6.33, 20.837], [3.397, 8.934, 22.282], [3.687, 9.159, 26.932], [10.062, 2.517, 19.117], [8.935, 1.569, 25.812], [10.463, 0.169, 21.973], [0.311, 3.82, 17.772], [8.281, 2.021, 18.262], [3.695, 5.532, 24.612], [3.695, 3.624, 23.445], [1.934, 1.573, 25.794], [7.133, 6.841, 22.643], [1.924, 7.066, 24.415], [0.066, 5.332, 20.646], [3.894, 1.075, 23.776], [8.653, 4.392, 21.218], [8.609, 9.568, 21.795], [1.882, 2.629, 23.849], [5.445, 4.545, 25.109], [8.803, 10.442, 18.296], [0.174, 0.235, 25.639], [5.426, 7.065, 24.409], [3.685, 6.718, 26.352], [1.249, 4.488, 16.03], [0.18, 9.155, 26.94], [0.398, 8.778, 22.526], [7.27, 0.565, 21.808], [7.174, 9.158, 26.94], [3.792, 10.268, 19.798], [1.944, 4.543, 25.11], [0.185, 6.714, 26.358], [7.188, 3.664, 23.457], [7.2, 5.529, 24.611], [8.885, 3.632, 17.024], [2.558, 1.062, 15.372], [6.281, 9.566, 18.836], [5.434, 9.638, 25.08], [3.352, 4.618, 20.989], [9.417, 6.963, 20.594], [1.537, 2.253, 20.22], [9.021, 7.619, 22.337], [5.436, 2.654, 24.025], [1.931, 7.968, 26.22], [5.717, 9.771, 21.945], [6.23, 6.154, 18.257], [0.164, 1.064, 23.844], [8.938, 7.062, 24.414], [8.928, 9.632, 25.094], [1.974, 7.546, 22.404], [5.404, 0.695, 14.564], [4.651, 9.51, 18.48], [5.197, 7.353, 20.434], [0.043, 1.563, 16.467], [3.522, 2.47, 20.556], [1.42, 2.824, 13.951], [9.467, 8.907, 17.692], [0.919, 4.363, 14.307], [6.96, 1.587, 16.782], [5.98, 2.074, 15.334], [9.987, 9.183, 16.119], [1.504, 3.74, 21.728], [10.205, 6.595, 15.087], [6.938, 2.965, 14.253], [3.185, 8.108, 14.936], [8.337, 7.579, 17.643], [7.053, 3.571, 20.854], [4.527, 5.796, 14.318], [1.659, 1.008, 16.779], [1.47, 4.23, 19.392], [4.083, 7.248, 9.53], [4.426, 7.445, 14.022], [4.675, 3.03, 15.822], [5.538, 4.533, 21.18], [4.444, 10.45, 17.114], [1.848, 5.425, 13.417], [1.763, 9.957, 17.416], [8.995, 1.709, 22.116], [3.737, 6.178, 22.617], [0.245, 8.386, 18.634], [7.3, 1.645, 20.067], [8.769, 6.028, 14.321], [9.683, 4.363, 13.762], [3.89, 5.357, 19.236]]}, "structure_after_r2SCAN": {"cell_angstrom": [10.5, 10.5, 32.0], "elements": "Si O Si O O O O Si Si Si O Si Si O O O O O Si O O O Si Si O O Si O O Si Si O Si O O O O O Si O O Si O O O O O Si Si O O O O Si Si O O O O O O Si Si O O O O Si O Si O O O Hf Hf O Hf Hf O Hf Hf O O O O O O O O O Hf Hf Hf O O O O O O O Hf Hf Hf Hf O O O O Hf O O O Hf O O Hf O O O O O Hf O O O O O Hf O O O O Hf O Hf Hf Hf Hf O O O O O Hf O Tc O O O O Tc Tc O Tc O O O O O O Nb O Tc O O Tc O O O O O O O O O Nb O O", "tags": "1111100100001101100111010101011000010011100001010010110000011100101110112221112112112111112221111212111212121111121222121121221211121111121112211111111111111111111111111111111111", "positions_angstrom": [[7.454, 6.771, 9.871], [9.243, 9.584, 12.292], [1.763, 4.146, 10.581], [3.459, 0.741, 11.932], [7.286, 0.523, 9.82], [4.228, 0.771, 6.007], [3.615, 0.023, 8.361], [10.152, 6.145, 10.138], [8.544, 1.323, 6.122], [1.654, 8.799, 6.627], [7.317, 7.693, 6.104], [6.32, 3.353, 6.159], [4.897, 7.367, 19.555], [6.986, 3.037, 10.226], [10.498, 6.438, 8.548], [0.476, 1.241, 20.692], [8.589, 5.699, 10.294], [3.289, 8.769, 6.458], [4.272, 9.977, 6.976], [4.099, 7.663, 12.194], [0.71, 0.74, 12.22], [8.34, 7.208, 12.859], [1.027, 1.058, 5.838], [5.706, 3.013, 9.196], [3.034, 5.487, 8.024], [4.744, 1.829, 9.844], [7.544, 6.204, 6.746], [10.388, 7.456, 11.079], [8.376, 9.32, 7.987], [4.805, 0.646, 11.026], [7.302, 1.653, 11.012], [3.107, 3.1, 7.133], [0.102, 6.146, 6.968], [7.594, 2.522, 5.574], [7.888, 10.376, 5.707], [8.722, 1.636, 11.778], [9.104, 5.886, 6.439], [1.35, 9.315, 8.168], [2.023, 1.33, 11.495], [9.798, 0.133, 9.933], [0.429, 4.964, 10.902], [2.081, 4.222, 7.668], [1.308, 1.248, 7.444], [0.946, 4.78, 6.661], [2.177, 1.953, 5.06], [1.984, 2.935, 11.604], [8.712, 1.345, 7.767], [4.852, 7.936, 10.752], [7.343, 9.203, 6.707], [6.665, 4.953, 6.166], [6.073, 1.128, 11.931], [1.139, 9.95, 5.58], [4.996, 9.544, 10.615], [3.897, 5.618, 9.366], [8.544, 0.18, 8.891], [5.803, 9.532, 7.099], [6.145, 2.661, 7.637], [0.892, 7.412, 6.318], [7.179, 6.339, 8.325], [7.49, 6.455, 16.295], [1.521, 3.634, 9.061], [9.777, 0.408, 11.555], [2.012, 0.276, 8.555], [4.918, 3.121, 5.322], [3.041, 5.129, 10.652], [10.025, 1.533, 5.478], [1.825, 0.904, 9.97], [9.024, 8.105, 11.707], [5.106, 4.528, 9.238], [3.613, 2.255, 5.833], [6.108, 6.88, 10.777], [8.097, 8.201, 10.345], [1.825, 10.417, 25.559], [8.831, 8.746, 26.689], [0.092, 6.309, 25.081], [0.027, 6.912, 23.147], [8.827, 3.394, 24.514], [7.986, 6.278, 18.226], [8.84, 5.32, 25.586], [3.872, 1.43, 22.247], [5.181, 8.588, 22.838], [7.082, 7.501, 26.817], [2.097, 2.879, 18.536], [7.083, 1.854, 24.303], [5.329, 2.354, 26.264], [9.922, 6.214, 19.028], [4.269, 8.648, 18.571], [7.307, 4.629, 19.419], [1.858, 1.978, 22.611], [5.567, 2.733, 22.471], [3.572, 1.018, 26.096], [7.073, 1.018, 26.108], [5.328, 8.754, 26.683], [0.037, 4.348, 24.256], [6.085, 7.366, 14.292], [1.807, 7.142, 21.278], [3.292, 9.726, 22.771], [3.584, 9.94, 27.399], [10.101, 3.324, 19.492], [8.832, 2.35, 26.279], [10.357, 0.948, 22.47], [0.35, 4.654, 18.187], [8.262, 2.861, 18.732], [3.592, 6.312, 25.079], [3.601, 4.403, 23.931], [1.83, 2.354, 26.261], [7.031, 7.619, 23.106], [1.82, 7.847, 24.882], [0.026, 6.135, 21.103], [3.801, 1.859, 24.242], [8.612, 5.177, 21.682], [8.504, 10.351, 22.287], [1.777, 3.418, 24.317], [5.342, 5.326, 25.576], [8.751, 11.292, 18.628], [0.071, 1.016, 26.106], [5.322, 7.846, 24.877], [3.581, 7.499, 26.82], [1.154, 4.859, 16.224], [0.077, 9.936, 27.408], [0.303, 9.56, 23.007], [7.171, 1.347, 22.268], [7.071, 9.939, 27.408], [3.755, 11.068, 20.229], [1.841, 5.324, 25.578], [0.082, 7.495, 26.826], [7.087, 4.453, 23.911], [7.096, 6.31, 25.079], [8.956, 4.446, 17.484], [2.828, 2.18, 15.886], [6.316, 10.349, 19.508], [5.33, 10.419, 25.547], [3.266, 5.392, 21.394], [9.342, 7.762, 21.047], [1.445, 3.016, 20.687], [8.924, 8.402, 22.785], [5.34, 3.428, 24.497], [1.828, 8.749, 26.688], [5.611, 10.567, 22.456], [6.276, 6.989, 18.88], [0.059, 1.865, 24.322], [8.834, 7.843, 24.881], [8.825, 10.413, 25.562], [1.88, 8.331, 22.872], [5.428, 2.159, 14.834], [4.734, 10.342, 18.972], [5.075, 8.174, 20.941], [0.197, 2.078, 16.796], [3.442, 3.245, 21.036], [0.984, 2.902, 14.131], [9.49, 9.755, 18.117], [0.728, 4.495, 14.533], [7.028, 2.522, 17.133], [6.125, 3.335, 15.798], [10.004, 9.921, 16.536], [1.417, 4.527, 22.195], [9.823, 7.29, 15.259], [7.167, 4.308, 14.837], [3.419, 7.126, 14.9], [8.399, 8.392, 18.17], [7.011, 4.351, 21.334], [4.671, 5.142, 13.581], [1.841, 1.757, 17.17], [1.49, 4.999, 19.871], [4.069, 7.24, 9.511], [4.564, 6.778, 13.767], [4.931, 4.316, 16.462], [5.481, 5.304, 21.582], [4.694, 11.303, 17.604], [1.655, 5.426, 13.487], [2.106, 10.651, 17.59], [8.872, 2.511, 22.592], [3.631, 6.954, 23.082], [0.317, 9.398, 19.062], [7.249, 2.439, 20.514], [8.437, 6.47, 14.675], [9.523, 4.782, 14.21], [3.827, 6.198, 19.674]]}, "run_times": ["melt and quench of 2 cells with the learned potential PET-MAD, 64 runs (178 atoms): 2,289 to 5,426 s each on 4 vCPUs (AMD EPYC, Intel Xeon).", "r²SCAN relaxation, 127 runs (178 atoms): 216 to 880 s each on 16 vCPUs (AMD EPYC, Intel Xeon).", "HSE06 single point, 4 runs (178 atoms): 954 to 1,669 s each on 16 vCPUs (AMD EPYC, Intel Xeon)."]}